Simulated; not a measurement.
{"material": "amorphous SiO₂/largely crystalline HfO₂ with an oxide layer of 75% Na and 25% Ti", "family": "dipole layers between amorphous silica and largely crystalline hafnia", "design": {"dopant": "Ti", "codopant": "Na", "share": 75}, "added_cations_1e14_per_cm2": {"Na": 5.44, "Ti": 1.81}, "method": "Learned potentials made this structure. NEP89 quenched the two films, and PET-MAD relaxed them, and then, with every mass set to 25 u, melted the middle of the stack at 5000 K, held it at 3200 K for 4.5 ps, cooled it to 1400 K in 9 ps and then to 100 K, and relaxed it. r²SCAN at 500 eV (PAW, Γ point, dipole correction) then relaxed it for up to 12 steps, towards 0.12 eV/Å. Atoms tagged 0 stayed where the potentials put them, and those tagged 2 moved as one body. The undoped stacks' and crystalline oxides' values were calculated beforehand in the DFT code, with the same PAW files. A threshold shift is the vacuum step of a blank, which is the same stack with a layer of HfO₂, less this stack's.", "check_against_measurements": "This method missed its check: for six elements, differences between mean shifts were 0.32 V off, where 0.25 was allowed and predicting no change gives 0.44. That supports a large change's direction, and not its size. The other quantities are unchecked. No measured shift was compared for Na. Measured with Ti alone, in other stacks: about +0.25 V for 1 nm of its oxide (Maeng et al., Applied Physics Letters 96, 082905, 2010).", "limits": "There is no silicon channel, gate metal or fixed charge, and the layer was put at the interface by hand. The potentials have no explicit long-range electrostatics. PET-MAD's energies favour large dipoles more than r²SCAN's do, so it probably exaggerates differences between layers. The slab's free faces can set its gap. The melt's height is fixed by an assumed volume for each oxide, which the added thickness mostly repeats.", "note": "This is one small glass. Its step scatters from glass to glass by 0.6 to 1.2 V, depending on the layer, so only the mean of many is a prediction. A state's shares are as the DFT code divides it among the atoms, and another division would give other shares.", "zero_of_the_shifts": "The blank only adds HfO₂ to HfO₂, which should shift nothing, yet its vacuum step lies 0.26 ± 0.05 V from that of the stack with no layer, for an unknown cause. So the zero of these shifts is unsure by about that much, and those from the blank were mostly more negative than the measured ones.", "threshold_shift_of_all_cells_V": {"mean": -1.309, "standard_error": 0.075, "cells": 128, "mean_from_the_stack_with_no_layer": -1.045}, "r2SCAN": {"vacuum_step_hafnia_less_silica_eV": -0.588, "slab_gap_eV": 3.675, "highest_filled_state_shares": {"O": 0.94, "Si": 0.0, "Hf": 0.05, "Na": 0.01, "Ti": 0.0}, "lowest_empty_state_shares": {"O": 0.19, "Si": 0.0, "Hf": 0.04, "Na": 0.0, "Ti": 0.77}, "threshold_shift_V": -1.092, "largest_force_left_eV_per_angstrom": 0.115, "dopants": {"Na": {"effective_coordination_number": 4.25, "oxygen_bond_angstrom": 2.36, "share_of_its_oxygens_on_Si": 0.42, "share_of_its_oxygens_on_Hf": 0.62}, "Ti": {"effective_coordination_number": 4.05, "oxygen_bond_angstrom": 1.852, "share_of_its_oxygens_on_Si": 0.22, "share_of_its_oxygens_on_Hf": 0.67}}, "Si_O_Si_bridges": 44, "oxygens_on_one_Si": 8, "O_O_bonds": 0}, "structure_from_the_learned_potentials": {"cell_angstrom": [10.5, 10.5, 29.0], "elements": "O O Si O O Si O Si Si O O O Si O O O O O O O O O O Si O O O O O Si Si O Si Si O O O O Si O O O O Si Si O Si Si Si O O Si Si O Si O O O Si O O O Si O Si O O Si O O O Si O O Hf O O O Hf O Hf O O O O O O Hf O O Hf O O O O O Hf O Hf O Hf O Hf O Hf Hf O Hf Hf Hf O Hf O O Hf O O Hf O Hf O Hf O O O O O O O O Hf Hf O Hf O O O O Hf O Hf O O O Na O Na O Na Na O O Ti O Na O Na O Ti", "tags": "101110010000011110111100011001100101111000100010100000101101001000011010121221211211122112111121122211222212222121212122112212211112111222211212111111111111111", "positions_angstrom": [[6.808, 7.024, 11.454], [4.267, 9.809, 9.051], [0.99, 0.692, 11.65], [10.475, 3.793, 14.204], [10.027, 0.182, 11.145], [1.011, 0.326, 7.003], [6.202, 9.382, 7.13], [8.013, 9.384, 14.633], [4.406, 6.244, 7.472], [1.91, 1.123, 5.902], [3.037, 5.492, 7.863], [6.726, 3.792, 5.442], [10.164, 8.204, 6.891], [1.141, 6.444, 10.202], [8.855, 10.256, 13.504], [1.563, 10.133, 12.758], [8.61, 3.728, 11.838], [7.624, 4.59, 7.861], [2.569, 8.869, 10.674], [6.988, 10.393, 15.334], [0.664, 2.087, 12.31], [2.156, 0.838, 10.496], [8.337, 10.475, 8.121], [10.288, 6.881, 9.432], [7.386, 8.302, 9.169], [2.047, 4.046, 9.654], [7.77, 9.383, 11.362], [5.408, 3.419, 7.724], [9.9, 5.67, 8.426], [2.81, 9.136, 12.299], [6.632, 6.924, 13.064], [10.489, 1.35, 7.709], [3.357, 1.663, 6.429], [1.969, 5.194, 10.807], [8.288, 2.269, 6.789], [1.274, 4.57, 12.112], [3.39, 5.741, 11.438], [2.443, 2.836, 13.985], [7.836, 7.945, 10.65], [9.252, 4.658, 5.939], [2.946, 2.609, 7.71], [0.332, 9.541, 6.278], [4.166, 9.821, 12.719], [2.288, 4.052, 8.038], [7.985, 3.82, 6.47], [8.599, 2.178, 9.425], [7.889, 2.812, 10.762], [4.647, 9.438, 7.51], [2.708, 10.073, 9.598], [0.233, 6.815, 6.256], [1.908, 10.267, 8.228], [6.268, 4.406, 8.714], [8.918, 1.454, 8.027], [4.84, 5.424, 6.106], [1.109, 3.367, 13.181], [10.433, 8.205, 8.505], [2.568, 7.705, 13.032], [6.576, 3.642, 10.125], [7.622, 9.087, 7.784], [9.252, 7.2, 10.621], [4.16, 0.255, 6.656], [5.475, 5.844, 8.681], [8.608, 0.132, 11.947], [4.175, 7.852, 7.262], [10.364, 5.351, 6.894], [8.543, 8.26, 6.731], [1.026, 4.237, 7.037], [3.529, 6.401, 12.929], [3.087, 5.482, 14.175], [4.233, 2.712, 5.512], [7.576, 1.362, 11.562], [5.255, 3.833, 6.128], [2.93, 4.346, 16.664], [6.626, 0.809, 23.497], [6.297, 1.794, 15.719], [6.629, 4.309, 23.507], [1.375, 0.807, 23.498], [0.312, 6.103, 17.61], [2.671, 9.55, 23.129], [0.57, 9.291, 17.558], [6.804, 5.954, 19.41], [9.396, 2.557, 21.738], [2.34, 1.131, 18.566], [10.434, 2.848, 17.779], [8.94, 8.548, 15.666], [9.068, 7.809, 23.55], [6.674, 6.056, 21.545], [4.086, 4.509, 18.331], [5.468, 4.375, 19.932], [6.671, 9.559, 21.54], [1.351, 5.981, 19.417], [7.845, 0.946, 19.649], [5.618, 9.516, 17.878], [2.508, 4.104, 19.439], [6.675, 2.566, 21.543], [5.235, 3.587, 15.257], [9.334, 4.534, 17.716], [1.423, 6.053, 21.545], [2.673, 2.553, 23.131], [6.627, 7.81, 23.499], [6.866, 9.722, 19.466], [7.87, 4.13, 19.096], [7.922, 9.556, 23.124], [4.143, 9.552, 21.738], [0.009, 0.807, 22.024], [7.924, 2.555, 23.128], [5.312, 0.763, 19.857], [7.923, 6.056, 23.13], [2.672, 6.051, 23.133], [0.008, 7.806, 22.024], [3.816, 7.803, 23.556], [4.212, 0.591, 18.065], [3.821, 4.301, 23.557], [7.282, 2.075, 17.345], [5.257, 7.803, 22.028], [0.485, 7.815, 19.833], [4.146, 6.054, 21.745], [6.673, 2.479, 19.281], [1.375, 7.803, 23.5], [0.012, 4.306, 22.028], [8.486, 9.088, 18.584], [1.381, 9.695, 19.295], [9.068, 0.804, 23.549], [9.394, 9.557, 21.732], [5.829, 7.771, 19.844], [3.816, 0.798, 23.551], [1.426, 2.563, 21.544], [3.267, 9.245, 18.773], [0.055, 4.42, 19.88], [0.226, 0.789, 19.922], [8.51, 4.011, 13.942], [5.262, 4.306, 22.032], [4.847, 2.617, 18.134], [1.107, 2.573, 19.335], [5.506, 5.999, 17.855], [4.148, 2.556, 21.744], [1.421, 9.554, 21.542], [9.071, 4.304, 23.551], [5.257, 0.804, 22.026], [4.435, 0.859, 16.069], [9.578, 7.957, 17.476], [1.378, 4.306, 23.506], [4.058, 7.86, 16.37], [9.396, 6.056, 21.741], [5.644, 10.427, 11.185], [7.386, 5.691, 13.713], [5.03, 9.212, 14.839], [5.041, 6.817, 13.287], [6.514, 5.663, 15.873], [2.646, 0.65, 14.63], [7.492, 2.429, 14.271], [7.062, 8.292, 13.834], [3.52, 3.932, 15.051], [3.126, 6.501, 18.659], [9.244, 0.808, 17.83], [8.528, 4.565, 15.96], [2.165, 6.586, 16.102], [8.322, 6.443, 18.197], [4.446, 7.877, 18.023]]}, "structure_after_r2SCAN": {"cell_angstrom": [10.5, 10.5, 29.0], "elements": "O O Si O O Si O Si Si O O O Si O O O O O O O O O O Si O O O O O Si Si O Si Si O O O O Si O O O O Si Si O Si Si Si O O Si Si O Si O O O Si O O O Si O Si O O Si O O O Si O O Hf O O O Hf O Hf O O O O O O Hf O O Hf O O O O O Hf O Hf O Hf O Hf O Hf Hf O Hf Hf Hf O Hf O O Hf O O Hf O Hf O Hf O O O O O O O O Hf Hf O Hf O O O O Hf O Hf O O O Na O Na O Na Na O O Ti O Na O Na O Ti", "tags": "101110010000011110111100011001100101111000100010100000101101001000011010121221211211122112111121122211222212222121212122112212211112111222211212111111111111111", "positions_angstrom": [[6.736, 6.988, 11.388], [4.267, 9.809, 9.051], [0.87, 0.651, 11.588], [10.322, 3.776, 14.151], [9.926, 0.107, 11.063], [1.011, 0.326, 7.003], [6.202, 9.382, 7.13], [7.832, 9.402, 14.568], [4.406, 6.244, 7.472], [1.91, 1.123, 5.902], [3.037, 5.492, 7.863], [6.726, 3.792, 5.442], [10.164, 8.204, 6.891], [1.135, 6.439, 10.187], [8.745, 10.26, 13.475], [1.406, 10.069, 12.687], [8.552, 3.728, 11.828], [7.624, 4.59, 7.861], [2.525, 8.844, 10.629], [6.742, 10.402, 15.184], [0.471, 2.029, 12.252], [2.089, 0.816, 10.49], [8.337, 10.475, 8.121], [10.288, 6.881, 9.432], [7.386, 8.302, 9.169], [2.012, 4.017, 9.635], [7.67, 9.358, 11.362], [5.408, 3.419, 7.724], [9.9, 5.67, 8.426], [2.677, 9.094, 12.266], [6.485, 6.918, 12.992], [10.489, 1.35, 7.709], [3.357, 1.663, 6.429], [1.898, 5.15, 10.792], [8.288, 2.269, 6.789], [1.124, 4.519, 12.039], [3.32, 5.664, 11.418], [2.276, 2.789, 13.867], [7.795, 7.924, 10.648], [9.252, 4.658, 5.939], [2.946, 2.609, 7.71], [0.332, 9.541, 6.278], [4.001, 9.809, 12.738], [2.288, 4.052, 8.038], [7.985, 3.82, 6.47], [8.599, 2.178, 9.425], [7.858, 2.803, 10.752], [4.647, 9.438, 7.51], [2.699, 10.069, 9.596], [0.233, 6.815, 6.256], [1.908, 10.267, 8.228], [6.268, 4.406, 8.714], [8.918, 1.454, 8.027], [4.84, 5.424, 6.106], [0.926, 3.323, 13.109], [10.433, 8.205, 8.505], [2.398, 7.648, 12.942], [6.551, 3.628, 10.108], [7.622, 9.087, 7.784], [9.229, 7.198, 10.61], [4.16, 0.255, 6.656], [5.475, 5.844, 8.681], [8.528, 0.106, 11.908], [4.175, 7.852, 7.262], [10.364, 5.351, 6.894], [8.543, 8.26, 6.731], [1.026, 4.237, 7.037], [3.404, 6.376, 12.885], [2.959, 5.441, 14.103], [4.233, 2.712, 5.512], [7.518, 1.347, 11.518], [5.255, 3.833, 6.128], [2.629, 4.396, 16.538], [6.172, 1.008, 23.384], [6.039, 1.801, 15.574], [6.175, 4.507, 23.394], [0.921, 1.006, 23.385], [-0.032, 6.257, 17.521], [2.217, 9.748, 23.016], [0.148, 9.586, 17.499], [6.388, 6.137, 19.297], [8.942, 2.756, 21.625], [1.953, 1.317, 18.492], [10.033, 2.996, 17.701], [8.715, 8.599, 15.647], [8.614, 8.008, 23.437], [6.22, 6.254, 21.432], [3.693, 4.687, 18.243], [5.041, 4.578, 19.832], [6.217, 9.757, 21.427], [0.97, 6.163, 19.323], [7.405, 1.107, 19.606], [5.204, 9.677, 17.732], [2.091, 4.301, 19.329], [6.221, 2.764, 21.43], [5.049, 3.635, 15.152], [8.979, 4.706, 17.697], [0.969, 6.252, 21.432], [2.219, 2.751, 23.018], [6.173, 8.009, 23.386], [6.427, 9.885, 19.357], [7.418, 4.284, 18.952], [7.468, 9.754, 23.011], [3.689, 9.75, 21.625], [-0.445, 1.005, 21.911], [7.47, 2.754, 23.015], [4.87, 0.924, 19.738], [7.469, 6.254, 23.017], [2.218, 6.249, 23.02], [-0.446, 8.004, 21.911], [3.362, 8.002, 23.442], [3.817, 0.775, 17.945], [3.367, 4.5, 23.444], [6.848, 2.098, 17.266], [4.803, 8.002, 21.914], [0.047, 8.01, 19.671], [3.692, 6.252, 21.632], [6.248, 2.635, 19.196], [0.921, 8.001, 23.387], [-0.442, 4.505, 21.915], [8.039, 9.239, 18.492], [0.999, 9.928, 19.206], [8.614, 1.002, 23.436], [8.94, 9.756, 21.619], [5.379, 7.947, 19.726], [3.362, 0.996, 23.438], [0.972, 2.761, 21.431], [2.859, 9.432, 18.636], [-0.372, 4.621, 19.763], [-0.195, 0.994, 19.82], [8.346, 4.031, 13.936], [4.808, 4.504, 21.919], [4.434, 2.798, 18.064], [0.712, 2.751, 19.238], [5.129, 6.164, 17.715], [3.694, 2.754, 21.631], [0.967, 9.752, 21.428], [8.617, 4.503, 23.438], [4.803, 1.002, 21.912], [4.111, 1.027, 15.94], [9.274, 8.125, 17.521], [0.924, 4.504, 23.393], [3.577, 7.99, 16.25], [8.942, 6.254, 21.628], [5.56, 10.471, 11.336], [7.152, 5.639, 13.63], [4.819, 9.219, 14.847], [4.889, 6.89, 13.206], [6.211, 5.646, 15.783], [2.402, 0.611, 14.526], [7.342, 2.444, 14.215], [6.944, 8.276, 13.75], [3.315, 3.872, 14.99], [2.734, 6.664, 18.551], [8.847, 0.967, 17.795], [8.272, 4.663, 15.892], [1.801, 6.543, 15.937], [7.978, 6.601, 18.18], [4.02, 8.045, 17.894]]}, "run_times": ["melt and quench of 2 cells with the learned potential PET-MAD, 64 runs (159 atoms): 2,550 to 6,234 s each on 4 vCPUs (AMD EPYC, Intel Xeon).", "r²SCAN relaxation, 128 runs (159 atoms): 99 to 938 s each on 16 vCPUs (AMD EPYC, Intel Xeon).", "HSE06 single point, 4 runs (159 atoms): 542 to 815 s each on 16 vCPUs (AMD EPYC, Intel Xeon)."]}